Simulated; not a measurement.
{"formula": "FeCr2O4", "space_group": "Fd-3m", "property": "the elastic constants, and the bulk, shear and Young's moduli", "method": {"name": "small strains, starting from the crystal as relaxed in LDA", "program": "our DFT code", "run_in": "LDA", "as_run": ["Our DFT code strained the relaxed crystal, in LDA."], "in_general": "The cell is strained slightly along each independent direction, its atoms are relaxed, and the elastic constants are read from the stresses, in the ground state's own method and magnetic order. The moduli are Hill's means for a dense polycrystal at 0 K. They say how a perfect crystal gives at first, and nothing of when it yields or breaks. Our DFT code, VASP or ABINIT gives the forces and stresses, and our own scripts fit the constants to them. Outside our DFT code they also relax the atoms, and they correct VASP's stress for its cutoff.", "caveats": ["The ground state's runs didn't search the filling of the open d or f shell, so a state of lower energy, perhaps with a gap, may have been missed."]}, "notes": ["Our DFT code strained the relaxed crystal, in LDA."], "values": {"bulk_modulus_in_GPa": 213, "shear_modulus_in_GPa": 59, "Young's_modulus_in_GPa": 162}, "structure": {"origin_choice": 2, "cell": {"a": 8.141}, "sites": [["Fe", "8a", 0.125, 0.125, 0.125], ["Cr", "16d", 0.5, 0.5, 0.5], ["O", "32e", 0.2599, 0.2599, 0.2599]], "relaxed_in": "LDA", "starting_structure": "a measured one from the Crystallography Open Database"}, "notes_on_the_results": {"notes": ["Elastic constants in GPa (atoms relaxed under strains of about 2%, averaged over magnetic domains): C₁₁ = 284, C₁₂ = 178, C₄₄ = 63.2.", "A polycrystal, by Hill's mean: bulk modulus 213 GPa, shear modulus 58.8 GPa, Young's modulus 162 GPa, Poisson's ratio 0.37."]}, "run_times": {"this_calculation": ["Our DFT code, LDA relaxation in a fixed cell for the elastic constants, 5 runs (14 atoms, 12×12×12 k-mesh, spin-polarised): from 58 s (3 steps) to 6.4 min (6 steps) on 16 vCPUs (AMD EPYC), summing to 18 min."]}}